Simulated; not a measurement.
{"formula": "Cs2NaSnOF5", "space_group": "I4mm", "property": "effective masses", "method": {"name": "r²SCAN without spin–orbit coupling or phonons, as the bare bands' conductivity masses, averaged over each edge's carriers at 300 K", "program": "The DFT code and BoltzTraP2 26.3.1", "known_error": "In our tests against HSE06 with spin–orbit coupling, r²SCAN's mean masses were 8% off for the electrons of 12 semiconductors and 13% off for the holes of nine, which were mostly too light."}, "notes": ["A carrier's mass is the harmonic mean over directions.", "The distance to the next band is the least at one k-point, among the states within 0.1 eV of the edge.", "Values are capped at 50 mₑ. A heavier mass is only rough, and the interpolation's noise can make it far too light.", "The remaining notes are on the crystal's structure and ground state.", "The gap of a halide in r²SCAN is typically 25 to 35% too narrow, by our tests."], "structure": {"cell": {"a": 6.182, "c": 9.433}, "sites": [["Cs", "4b", 0, 0.5, 0], ["Na", "2a", 0, 0, 0.2097], ["Sn", "2a", 0, 0, 0.7689], ["O", "2a", 0, 0, 0.9706], ["F", "2a", 0, 0, 0.5562], ["F", "8c", 0.2338, 0.2338, 0.7449]], "relaxed_in": "r²SCAN", "starting_structure": "a calculated one from the Open Quantum Materials Database"}, "values": {"electron_mass_mₑ": 0.58, "electron_masses_by_direction_mₑ": {"in the ab plane": 0.6, "along c": 0.54}, "electron_density_of_states_mass_mₑ": 0.57, "effective_density_of_conduction_states_at_300_K_per_cm3": 1.1e+19, "conduction_bottom_at": "Γ", "distance_to_the_next_conduction_band_eV": 2.85, "hole_mass_mₑ": 2.4, "hole_masses_by_direction_mₑ": {"in the ab plane": 1.6, "along c": "over 50"}, "hole_density_of_states_mass_mₑ": 15, "effective_density_of_valence_states_at_300_K_per_cm3": 1.4e+21, "valence_top_at": "Γ", "distance_to_the_next_valence_band_eV": 0.0}, "ground_state": {"method": "r²SCAN", "program": "dft", "energy_above_hull_meV_per_atom": 48, "magnetic_order": "none"}, "notes_on_the_results": {"notes": ["Holes, whose edge lies at Γ: 1.64 mₑ in the ab plane and 200 along c, with a harmonic mean of 2.44. Their density-of-states mass, with all bands and valleys, is 14.6 mₑ. Two bands meet at the edge, to within 5 meV."]}, "run_times": {"this_property": ["r²SCAN single point with band energies, 3 runs (10 atoms, 75 k-points): from 11 s (bands at 1 k-point) to 26 s (bands at 92 k-points) on 4 vCPUs (Intel Xeon), summing to 57 s.", "r²SCAN single point with band energies, 4 runs (10 atoms, 75 k-points): from 15 s (bands at 250 k-points) to 45 s (bands at 220 k-points) on 16 vCPUs, summing to 1.8 min.", "BoltzTraP2, band interpolation and Boltzmann transport (10 atoms, 3 bands, 574 irreducible k-points): 22 s on 4 vCPUs (AMD EPYC).", "Together these used 34 vCPU-minutes."]}}